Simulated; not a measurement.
{"formula": "Ca2NiGe2", "space_group": "C2/m", "property": "electric field gradients and quadrupole couplings", "method": {"name": "r²SCAN", "program": "our DFT code", "known_error": "In our tests on 74 crystals, 83 quadrupole couplings of various elements lay typically 10% from the measured ones, and within 25% four times in five, though small ones can be far off."}, "notes": ["The gradients are for atoms at rest. Vzz is the tensor's principal value of largest size. A coupling is the size of eQVzz/h, for the isotope's tabulated quadrupole moment Q (Stone, IAEA, INDC(NDS)-0833, 2021). A site's number counts its element's sites in the structure's order.", "The gradient at Ni is less sure than the known error says. In our repeats of gradients over 0.3 × 10²¹ V/m² that passed our other checks, our DFT code's and VASP's sizes differed by over a quarter at 17 of 48 sites of Ni and 12 of 44 of Ir, against 4% of all others."], "caution": "Some of these results are doubtful; see the notes after them.", "values": {"sites": {"Ca1": {"Vzz_1e21_V_per_m2": 0.61, "asymmetry": 0.62, "Vzz_axis": "towards a neighbouring Ni", "isotope": "43Ca", "quadrupole_coupling_size_MHz": 0.6, "highest_NQR_line_MHz": 0.123}, "Ca2": {"Vzz_1e21_V_per_m2": -1.14, "asymmetry": 0.67, "Vzz_axis": "towards a neighbouring Ge", "isotope": "43Ca", "quadrupole_coupling_size_MHz": 1.12, "highest_NQR_line_MHz": 0.229}, "Ni": {"Vzz_1e21_V_per_m2": 2.38, "asymmetry": 0.17, "isotope": "61Ni", "quadrupole_coupling_size_MHz": 9.32, "highest_NQR_line_MHz": 4.68}, "Ge1": {"Vzz_1e21_V_per_m2": 10.4, "asymmetry": 0.8, "isotope": "73Ge", "quadrupole_coupling_size_MHz": 49.2, "highest_NQR_line_MHz": 7.76}, "Ge2": {"Vzz_1e21_V_per_m2": 8.47, "asymmetry": 0.21, "isotope": "73Ge", "quadrupole_coupling_size_MHz": 40.1, "highest_NQR_line_MHz": 6.66}}}, "structure": {"cell": {"a": 10.699, "b": 4.266, "c": 10.323, "beta": 118.71}, "sites": [["Ca", "4i", 0.0026, 0, 0.3316], ["Ca", "4i", 0.1874, 0, 0.1084], ["Ni", "4i", 0.2776, 0, 0.642], ["Ge", "4i", 0.3382, 0, 0.4384], ["Ge", "4i", 0.4919, 0, 0.1221]], "relaxed_in": "r²SCAN", "starting_structure": "a calculated one, made by putting other elements into a structure from the Materials Project or the Crystallography Open Database and relaxing it with the learned potential PET-OMat"}, "ground_state": {"method": "r²SCAN", "program": "our DFT code", "energy_above_hull_meV_per_atom": 17, "magnetic_order": "none"}, "notes_on_the_results": {"notes": ["At Ni, Ge1 and Ge2, a coarser mesh of k-points may change the gradient by up to a quarter, or by 0.04 × 10²¹ V/m² where it is small.", "Where the asymmetry is near 1, Vzz's sign and axis say little."]}, "run_times": {"this_property": ["Our DFT code, r²SCAN single point with electric field gradients, 2 runs (10 atoms): 29 s (960 k-points) and 49 s (2,304 k-points) on 16 vCPUs (AMD EPYC)."]}}